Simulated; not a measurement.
{"formula": "CaLa2MgN", "space_group": "P4/mmm", "property": "relaxed structure and formation energy", "method": {"name": "r²SCAN+rVV10", "program": "dft"}, "notes": ["A learned potential took the relaxation's first steps, and DFT finished it. No distortion of lower symmetry was looked for, except any that an order of spins or orbitals brings, so the crystal may be unstable against one.", "The hull is built from a list of measured and predicted phases of these elements, in the same method. Most of those were relaxed by a learned potential and then loosely by DFT, which in a few left the potential's cell as it was.", "The states at the Fermi level are averaged over about 0.1 eV.", "Our list of phases has no other structure of this formula, so none was compared."], "values": {"formation_energy_eV_per_atom": -0.665, "energy_above_hull_meV_per_atom": 39, "cohesive_energy_eV_per_atom": 4.12, "band_gap_eV": 0.0, "states_at_fermi_level_per_eV_per_atom": 0.84, "unenhanced_sommerfeld_coefficient_mJ_per_K2_per_mol_of_atoms": 1.99, "density_g_per_cm3": 4.43, "volume_Å3_per_atom": 26.68, "magnetic_order": "none", "dimensions_of_bonding": 3, "is_polar": false, "nearest_neighbours_Å": {"Ca–N": 2.51, "La–N": 2.58, "La–Mg": 3.6}, "neighbours": {"Ca": "2 N at 2.51 Å (180° apart), 8 La at 3.60 Å and 4 Mg at 3.64 Å", "La": "2 N at 2.58 Å (180° apart), 4 Ca at 3.60 Å, 4 Mg at 3.60 Å and 4 La at 3.64 Å", "Mg": "8 La at 3.60 Å and 4 Ca at 3.64 Å [cuboctahedron]", "N": "2 Ca at 2.51 Å and 4 La at 2.58 Å [NCa₂La₄ octahedron]"}, "lowest_mixture_of_other_formulas": [{"formula": "La3MgN", "space_group": "Pm-3m", "share_of_atoms": 0.444, "formation_energy_eV_per_atom": -0.729, "structure_is_from": "Alexandria"}, {"formula": "La6N5", "space_group": "C2/m", "share_of_atoms": 0.244, "formation_energy_eV_per_atom": -1.466, "structure_is_from": "Alexandria"}, {"formula": "CaMg2", "space_group": "P6_3/mmc", "share_of_atoms": 0.167, "formation_energy_eV_per_atom": -0.133, "structure_is_from": "the Materials Project"}, {"formula": "Ca", "share_of_atoms": 0.144}], "energy_above_that_mixture_meV_per_atom": 39}, "structure": {"cell": {"a": 5.153, "c": 5.024}, "sites": [["Ca", "1a", 0, 0, 0], ["La", "2e", 0, 0.5, 0.5], ["Mg", "1c", 0.5, 0.5, 0], ["N", "1b", 0, 0, 0.5]], "relaxed_in": "r²SCAN+rVV10", "before_relaxation": {"source": "a calculated one from the Alexandria database", "space_group": "P4/mmm", "cell": {"a": 5.16, "c": 5.065}, "sites": [["Ca", "1a", 0, 0, 0], ["La", "2e", 0, 0.5, 0.5], ["Mg", "1c", 0.5, 0.5, 0], ["N", "1b", 0, 0, 0.5]]}}, "notes_on_the_results": {"notes": ["The formation energy is relative to fcc Ca, double hcp La, hcp Mg and N₂ molecules.", "No lower state came from starting with parallel or opposed spins."], "on_the_method": {"known_error": "On compounds with a large volume per atom in our tests, it missed measured formation enthalpies by 0.06 eV per atom and volumes by 1.7% on average. Its competing phases and elements may have used any of our builds. Put on one zero, their energies agreed within 0.13 meV per atom in nine of ten, but about one magnetic run in fifty ended in another state."}}, "run_times": {"relaxation_and_ground_state": ["The learned potential PET-MAD, first guess at the structure, which DFT may not use (5 atoms): 11 s on 4 vCPUs (AMD EPYC).", "r²SCAN+rVV10 single point, 13 runs: from 8 s (5 atoms, 250 k-points, light settings) to 17 s (10 atoms, 128 k-points, spin-polarised, light settings) on 4 vCPUs (AMD EPYC), summing to 2.6 min.", "r²SCAN+rVV10 single point, 3 runs (10 atoms, spin-polarised, light settings): from 8 s (5×5×5 k-mesh) to 10 s (128 k-points) on 16 vCPUs (AMD EPYC), summing to 27 s.", "r²SCAN+rVV10 relaxation (5 atoms, 288 k-points, 4 steps): 12 s on 4 vCPUs (AMD EPYC).", "r²SCAN+rVV10 single point with band energies (5 atoms, 320 k-points, bands at 168 k-points): 13 s on 4 vCPUs (AMD EPYC).", "Together these used 20 vCPU-minutes."]}}